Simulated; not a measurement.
{"formula": "Fr2As2P", "space_group": "Fmmm", "property": "electric field gradients and quadrupole couplings", "method": {"name": "r²SCAN+rVV10", "program": "dft", "known_error": "In our tests on 74 crystals, 83 quadrupole couplings of various elements lay typically 10% from the measured ones, and within 25% four times in five, though small ones can be far off."}, "notes": ["The gradients are for atoms at rest. Vzz is the tensor's principal value of largest size. A coupling is the size of eQVzz/h, for the isotope's tabulated quadrupole moment Q (Stone, IAEA, INDC(NDS)-0833, 2021). A site's number counts its element's sites in the structure's order.", "We haven't compared a gradient at Fr1 and Fr2 with measurement, so the known error doesn't cover it.", "The values leave out spin–orbit coupling.", "The remaining notes are on the crystal's structure and ground state.", "Nearly all the compounds of Fr from which the hull is built are copies of like elements' compounds, so a missing competing phase is likelier than usual."], "caution": "Some of these results are doubtful; see the notes after them.", "values": {"sites": {"Fr1": {"Vzz_1e21_V_per_m2": 13.0, "asymmetry": 0.04}, "Fr2": {"Vzz_1e21_V_per_m2": 18.8, "asymmetry": 0.34}, "As": {"Vzz_1e21_V_per_m2": -19.1, "asymmetry": 0.67, "Vzz_axis": "along b", "isotope": "75As", "quadrupole_coupling_size_MHz": 143, "highest_NQR_line_MHz": 76.9}, "P": {"Vzz_1e21_V_per_m2": -6.82, "asymmetry": 0.88}}}, "structure": {"cell": {"a": 9.633, "b": 10.493, "c": 15.647}, "sites": [["Fr", "8f", 0.25, 0.25, 0.25], ["Fr", "8h", 0, 0.2199, 0], ["As", "16n", 0.2045, 0, 0.4237], ["P", "8i", 0, 0, 0.3514]], "relaxed_in": "r²SCAN+rVV10", "starting_structure": "a guess, made by putting other elements into another crystal's structure, with its cell estimated from like compounds, by learned potentials and a fit to DFT's volumes"}, "ground_state": {"method": "r²SCAN+rVV10", "program": "dft", "energy_above_hull_meV_per_atom": 20, "magnetic_order": "none"}, "notes_on_the_results": {"notes": ["By Löwdin's projections, As's p orbital along the axis of Vzz holds 1.55 electrons, and the two across it 1.09 each on average. These counts move charge from anions to cations, so they compare only between sites with like neighbours, and to about 0.03 electron. In our tests such counts followed large changes of a gradient, but not always those of about 10%.", "Where the asymmetry is near 1, Vzz's sign and axis say little.", "The remaining notes are on the crystal's structure and ground state.", "At its size, the gap in r²SCAN+rVV10 is typically 20 to 40% too narrow, by our tests, and can be under half the real one."]}, "run_times": {"this_property": ["r²SCAN+rVV10 single point with electric field gradients (10 atoms, 96 k-points): 54 s on 4 vCPUs (Intel Xeon).", "r²SCAN+rVV10 single point (10 atoms, 96 k-points): 66 s on 4 vCPUs (Intel Xeon).", "Together these used 8.0 vCPU-minutes."]}}